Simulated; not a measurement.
{"material": "amorphous SiO₂/largely crystalline HfO₂ with an oxide layer of 75% B and 25% Ti", "family": "dipole layers between amorphous silica and largely crystalline hafnia", "design": {"dopant": "B", "codopant": "Ti", "share": 25}, "added_cations_1e14_per_cm2": {"B": 5.44, "Ti": 1.81}, "method": "Learned potentials made this structure. NEP89 quenched the two films, and PET-MAD relaxed them, and then, with every mass set to 25 u, melted the middle of the stack at 5000 K, held it at 3200 K for 4.5 ps, cooled it to 1400 K in 9 ps and then to 100 K, and relaxed it. r²SCAN at 500 eV (PAW, Γ point, dipole correction) then relaxed it for up to 12 steps, towards 0.12 eV/Å. Atoms tagged 0 stayed where the potentials put them, and those tagged 2 moved as one body. The undoped stacks' and crystalline oxides' values were calculated beforehand in the DFT code, with the same PAW files. A threshold shift is the vacuum step of a blank, which is the same stack with a layer of HfO₂, less this stack's.", "check_against_measurements": "This method missed its check: for six elements, differences between mean shifts were 0.32 V off, where 0.25 was allowed and predicting no change gives 0.44. That supports a large change's direction, and not its size. The other quantities are unchecked. No measured shift was compared for B. Measured with Ti alone, in other stacks: about +0.25 V for 1 nm of its oxide (Maeng et al., Applied Physics Letters 96, 082905, 2010).", "limits": "There is no silicon channel, gate metal or fixed charge, and the layer was put at the interface by hand. The potentials have no explicit long-range electrostatics. PET-MAD's energies favour large dipoles more than r²SCAN's do, so it probably exaggerates differences between layers. The slab's free faces can set its gap. The melt's height is fixed by an assumed volume for each oxide, which the added thickness mostly repeats.", "note": "This is one small glass. Its step scatters from glass to glass by 0.6 to 1.2 V, depending on the layer, so only the mean of many is a prediction. A state's shares are as the DFT code divides it among the atoms, and another division would give other shares.", "zero_of_the_shifts": "The blank only adds HfO₂ to HfO₂, which should shift nothing, yet its vacuum step lies 0.26 ± 0.05 V from that of the stack with no layer, for an unknown cause. So the zero of these shifts is unsure by about that much, and those from the blank were mostly more negative than the measured ones. This layer's mean shift is negative from the blank and positive from the stack with no layer, so the calculation doesn't show which way it moves a threshold.", "threshold_shift_of_all_cells_V": {"mean": -0.088, "standard_error": 0.072, "cells": 128, "mean_from_the_stack_with_no_layer": 0.177}, "r2SCAN": {"vacuum_step_hafnia_less_silica_eV": -1.661, "slab_gap_eV": 3.474, "highest_filled_state_shares": {"Si": 0.01, "O": 0.94, "Hf": 0.03, "B": 0.01, "Ti": 0.01}, "lowest_empty_state_shares": {"Si": 0.0, "O": 0.19, "Hf": 0.05, "B": 0.0, "Ti": 0.76}, "threshold_shift_V": -0.252, "largest_force_left_eV_per_angstrom": 0.081, "dopants": {"B": {"effective_coordination_number": 2.95, "oxygen_bond_angstrom": 1.362, "share_of_its_oxygens_on_Si": 0.38, "share_of_its_oxygens_on_Hf": 0.5}, "Ti": {"effective_coordination_number": 4.23, "oxygen_bond_angstrom": 1.848, "share_of_its_oxygens_on_Si": 0.2, "share_of_its_oxygens_on_Hf": 0.7}}, "Si_O_Si_bridges": 42, "oxygens_on_one_Si": 12, "O_O_bonds": 0}, "structure_from_the_learned_potentials": {"cell_angstrom": [10.5, 10.5, 29.0], "elements": "Si Si O O O O Si Si O Si Si Si O O Si O O O O O Si Si Si O Si Si O O Si Si O Si O O O O O Si Si O O O O O O O O O O O Si O Si O O O Si O O O Si O O O O O O O O Si Si O O O O O O O O Hf Hf O Hf Hf O O Hf O O Hf Hf O O O Hf O O O O O O O Hf O O Hf Hf Hf Hf O O Hf Hf O O O Hf Hf O O O O O O Hf O O Hf Hf O O O O Hf O O Hf O O O Hf O Hf O B O O B O O O B O B B Ti O O O O O B O O Ti", "tags": "010100010111011111010101011000001110111100011011101101011010000110011010122222112222222112211212121211111112222112212221112122121212211111221111111111111111111111111", "positions_angstrom": [[0.085, 1.847, 6.422], [1.079, 8.249, 9.497], [5.733, 1.923, 9.085], [2.255, 4.628, 11.852], [9.48, 2.924, 5.791], [9.494, 8.159, 6.362], [8.336, 3.964, 6.418], [1.504, 9.89, 12.068], [6.788, 7.422, 6.132], [3.662, 3.826, 11.607], [6.877, 1.143, 9.895], [4.272, 3.5, 14.37], [6.843, 3.628, 5.843], [3.418, 7.822, 17.866], [4.226, 8.745, 12.888], [3.976, 2.767, 15.766], [5.372, 9.238, 11.858], [0.148, 9.246, 12.657], [8.656, 5.58, 6.314], [8.774, 9.671, 14.151], [0.212, 9.227, 6.713], [9.165, 4.385, 11.259], [4.4, 2.756, 8.69], [7.323, 2.15, 13.684], [8.275, 7.118, 6.794], [8.625, 7.141, 9.948], [1.703, 9.232, 10.608], [4.267, 8.167, 5.351], [3.259, 9.254, 6.101], [3.869, 7.798, 8.469], [1.657, 8.867, 5.99], [5.261, 3.991, 6.104], [3.784, 5.049, 14.138], [8.485, 5.654, 10.545], [10.24, 7.472, 10.047], [4.216, 2.88, 5.479], [3.836, 7.201, 12.575], [1.168, 4.726, 13.085], [4.66, 5.901, 13.051], [3.717, 3.218, 10.102], [1.594, 2.156, 5.873], [10.28, 0.24, 6.226], [2.362, 7.375, 8.897], [4.959, 7.969, 9.664], [4.897, 8.78, 14.38], [8.092, 7.309, 8.414], [8.367, 1.518, 9.409], [9.819, 1.62, 13.942], [4.879, 4.938, 11.761], [3.715, 9.208, 7.672], [5.683, 7.504, 15.036], [7.508, 7.999, 10.784], [5.203, 6.975, 6.03], [6.0, 6.477, 13.824], [8.313, 3.641, 7.998], [6.564, 10.088, 9.649], [6.103, 8.787, 10.479], [0.012, 2.103, 8.024], [7.945, 3.495, 11.841], [4.516, 6.73, 7.47], [3.172, 1.799, 6.15], [5.078, 5.465, 5.404], [3.427, 1.845, 7.761], [10.203, 4.745, 12.408], [9.949, 3.54, 10.121], [3.462, 0.288, 5.594], [4.916, 3.97, 7.717], [1.451, 3.414, 13.986], [3.929, 2.797, 12.895], [9.313, 2.744, 8.892], [1.071, 6.05, 15.748], [0.502, 9.185, 8.332], [4.832, 6.894, 16.246], [4.346, 4.305, 21.836], [1.869, 2.549, 23.594], [4.678, 6.054, 23.648], [9.928, 2.547, 23.649], [1.87, 6.052, 23.595], [8.078, 0.891, 18.137], [9.757, 5.827, 17.994], [3.236, 9.551, 22.121], [7.118, 9.553, 23.593], [5.823, 7.8, 23.223], [0.572, 4.297, 23.224], [4.346, 0.802, 21.837], [1.818, 7.802, 21.635], [0.571, 7.798, 23.222], [2.569, 6.375, 16.193], [8.149, 4.194, 17.75], [0.574, 0.798, 23.224], [8.486, 9.55, 22.121], [9.757, 2.048, 16.704], [10.471, 3.932, 18.971], [9.598, 0.799, 21.836], [3.977, 2.622, 17.806], [7.068, 7.798, 21.636], [9.404, 7.532, 13.768], [1.869, 9.55, 23.594], [8.246, 9.57, 20.069], [7.12, 6.053, 23.595], [2.416, 1.187, 17.559], [3.127, 9.619, 20.045], [6.937, 4.447, 19.539], [6.7, 0.621, 15.804], [3.08, 4.321, 17.994], [2.261, 7.811, 19.448], [1.87, 4.523, 19.48], [3.235, 6.054, 22.121], [5.821, 0.8, 23.223], [4.678, 9.55, 23.648], [7.116, 2.55, 23.593], [6.67, 0.972, 19.448], [7.156, 7.702, 19.456], [9.929, 6.048, 23.646], [1.818, 4.301, 21.638], [10.45, 1.099, 19.198], [8.485, 2.548, 22.122], [8.486, 6.049, 22.121], [4.676, 2.554, 23.649], [8.295, 5.882, 16.17], [7.947, 3.555, 15.459], [6.237, 9.234, 18.557], [9.596, 4.296, 21.837], [5.094, 0.853, 18.151], [3.236, 2.553, 22.121], [7.068, 0.8, 21.637], [0.846, 6.373, 19.051], [5.821, 4.302, 23.224], [8.647, 0.877, 15.398], [7.066, 4.302, 21.638], [6.0, 6.124, 19.137], [1.818, 0.803, 21.636], [9.597, 7.8, 21.834], [8.857, 7.969, 15.627], [5.871, 3.845, 14.431], [3.096, 6.051, 20.102], [9.483, 9.791, 18.484], [2.803, 2.479, 19.848], [4.347, 7.802, 21.834], [9.928, 9.548, 23.648], [1.883, 0.625, 19.488], [8.459, 5.933, 19.943], [5.513, 9.936, 16.748], [8.75, 7.779, 18.128], [2.574, 0.504, 16.301], [2.859, 9.558, 12.904], [0.862, 9.27, 18.94], [7.033, 3.221, 14.507], [8.09, 2.594, 19.978], [6.845, 8.282, 15.844], [9.393, 9.776, 16.491], [8.068, 4.576, 16.377], [0.389, 4.853, 16.581], [7.394, 2.345, 12.308], [9.607, 8.837, 13.427], [9.44, 2.46, 18.368], [6.825, 1.421, 11.504], [0.118, 7.252, 16.365], [1.685, 0.728, 15.31], [1.404, 0.99, 12.18], [1.144, 5.956, 14.132], [3.574, 7.017, 16.795], [3.63, 10.196, 16.191], [5.643, 2.982, 19.08], [1.042, 1.669, 13.872]]}, "structure_after_r2SCAN": {"cell_angstrom": [10.5, 10.5, 29.0], "elements": "Si Si O O O O Si Si O Si Si Si O O Si O O O O O Si Si Si O Si Si O O Si Si O Si O O O O O Si Si O O O O O O O O O O O Si O Si O O O Si O O O Si O O O O O O O O Si Si O O O O O O O O Hf Hf O Hf Hf O O Hf O O Hf Hf O O O Hf O O O O O O O Hf O O Hf Hf Hf Hf O O Hf Hf O O O Hf Hf O O O O O O Hf O O Hf Hf O O O O Hf O O Hf O O O Hf O Hf O B O O B O O O B O B B Ti O O O O O B O O Ti", "tags": "010100010111011111010101011000001110111100011011101101011010000110011010122222112222222112211212121211111112222112212221112122121212211111221111111111111111111111111", "positions_angstrom": [[0.085, 1.847, 6.422], [1.085, 8.253, 9.495], [5.733, 1.923, 9.085], [2.241, 4.647, 11.751], [9.48, 2.924, 5.791], [9.494, 8.159, 6.362], [8.336, 3.964, 6.418], [1.554, 9.922, 12.035], [6.788, 7.422, 6.132], [3.644, 3.839, 11.533], [6.878, 1.135, 9.879], [4.362, 3.531, 14.239], [6.843, 3.628, 5.843], [3.828, 7.907, 17.656], [4.232, 8.713, 12.891], [4.143, 2.793, 15.637], [5.402, 9.238, 11.9], [0.16, 9.366, 12.612], [8.656, 5.58, 6.314], [8.728, 9.722, 14.038], [0.212, 9.227, 6.713], [9.151, 4.403, 11.239], [4.4, 2.756, 8.69], [7.423, 2.136, 13.655], [8.275, 7.118, 6.794], [8.624, 7.154, 9.945], [1.737, 9.238, 10.588], [4.267, 8.167, 5.351], [3.259, 9.254, 6.101], [3.869, 7.798, 8.469], [1.657, 8.867, 5.99], [5.261, 3.991, 6.104], [3.851, 5.068, 14.023], [8.47, 5.664, 10.528], [10.24, 7.483, 10.052], [4.216, 2.88, 5.479], [3.865, 7.194, 12.464], [1.18, 4.78, 12.992], [4.716, 5.909, 12.915], [3.665, 3.197, 10.059], [1.594, 2.156, 5.873], [10.28, 0.24, 6.226], [2.362, 7.375, 8.897], [4.944, 7.983, 9.68], [4.848, 8.63, 14.417], [8.092, 7.309, 8.414], [8.37, 1.512, 9.4], [9.896, 1.609, 13.829], [4.88, 4.93, 11.634], [3.715, 9.208, 7.672], [5.772, 7.388, 14.958], [7.511, 8.012, 10.783], [5.203, 6.975, 6.03], [6.082, 6.486, 13.646], [8.313, 3.641, 7.998], [6.551, 10.083, 9.646], [6.099, 8.791, 10.494], [0.012, 2.103, 8.024], [7.941, 3.493, 11.807], [4.516, 6.73, 7.47], [3.172, 1.799, 6.15], [5.078, 5.465, 5.404], [3.427, 1.845, 7.761], [10.183, 4.782, 12.392], [9.948, 3.55, 10.118], [3.462, 0.288, 5.594], [4.916, 3.97, 7.717], [1.464, 3.501, 13.933], [3.926, 2.809, 12.811], [9.313, 2.744, 8.892], [1.225, 6.191, 15.564], [0.502, 9.185, 8.332], [5.011, 6.552, 16.1], [4.618, 4.418, 21.646], [2.141, 2.663, 23.404], [4.95, 6.168, 23.457], [10.2, 2.661, 23.458], [2.141, 6.166, 23.404], [8.304, 0.979, 17.927], [9.992, 5.944, 17.828], [3.507, 9.665, 21.93], [7.39, 9.667, 23.402], [6.095, 7.914, 23.032], [0.844, 4.41, 23.033], [4.618, 0.916, 21.647], [2.09, 7.916, 21.445], [0.843, 7.912, 23.032], [2.681, 6.619, 16.045], [8.396, 4.291, 17.614], [0.846, 0.911, 23.033], [8.758, 9.664, 21.93], [9.926, 2.164, 16.525], [10.741, 4.028, 18.796], [9.87, 0.912, 21.646], [4.206, 2.714, 17.671], [7.34, 7.912, 21.445], [9.405, 7.594, 13.628], [2.141, 9.663, 23.404], [8.552, 9.661, 19.879], [7.392, 6.167, 23.405], [2.583, 1.355, 17.413], [3.376, 9.722, 19.85], [7.191, 4.54, 19.372], [6.771, 0.573, 15.716], [3.345, 4.451, 17.808], [2.565, 7.922, 19.211], [2.132, 4.64, 19.287], [3.507, 6.167, 21.931], [6.093, 0.914, 23.033], [4.949, 9.664, 23.457], [7.388, 2.663, 23.402], [6.907, 1.05, 19.248], [7.397, 7.806, 19.295], [10.201, 6.162, 23.455], [2.09, 4.414, 21.447], [10.684, 1.176, 19.013], [8.757, 2.661, 21.932], [8.758, 6.162, 21.93], [4.947, 2.668, 23.459], [8.435, 5.929, 15.986], [7.955, 3.586, 15.408], [6.457, 9.362, 18.488], [9.868, 4.41, 21.647], [5.254, 0.914, 18.044], [3.507, 2.667, 21.93], [7.34, 0.914, 21.446], [1.119, 6.497, 18.829], [6.092, 4.416, 23.034], [8.709, 0.937, 15.3], [7.338, 4.416, 21.448], [6.254, 6.22, 19.011], [2.09, 0.917, 21.446], [9.868, 7.913, 21.643], [8.917, 8.038, 15.503], [5.959, 3.874, 14.2], [3.358, 6.175, 19.906], [9.752, 9.887, 18.285], [3.068, 2.595, 19.667], [4.619, 7.916, 21.644], [10.2, 9.662, 23.457], [2.112, 0.727, 19.312], [8.726, 6.04, 19.764], [5.576, 9.927, 16.666], [8.943, 7.877, 17.934], [2.695, 0.637, 16.171], [2.869, 9.532, 12.913], [1.154, 9.372, 18.676], [7.101, 3.245, 14.406], [8.359, 2.688, 19.801], [6.884, 8.223, 15.783], [9.543, 9.848, 16.312], [8.214, 4.641, 16.251], [0.607, 4.974, 16.42], [7.43, 2.326, 12.268], [9.597, 8.914, 13.319], [9.682, 2.573, 18.197], [6.836, 1.406, 11.492], [0.216, 7.346, 16.171], [1.757, 0.796, 15.219], [1.523, 1.029, 12.116], [1.262, 6.078, 13.953], [3.816, 6.988, 16.641], [3.742, 10.322, 16.068], [5.929, 3.067, 18.868], [1.119, 1.736, 13.786]]}, "run_times": ["melt and quench of 2 cells with the learned potential PET-MAD, 64 runs (165 atoms): 2,406 to 5,073 s each on 4 vCPUs (AMD EPYC, Intel Xeon).", "r²SCAN relaxation, 128 runs (165 atoms): 118 to 1,093 s each on 16 vCPUs (AMD EPYC, Intel Xeon).", "HSE06 single point, 4 runs (165 atoms): 463 to 652 s each on 16 vCPUs (AMD EPYC, Intel Xeon)."]}